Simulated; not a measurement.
{"series": "the step the O vacancy + H₂ → 2 H on its cations, at the O vacancy of amorphous InGaZnO₄ in a stack of amorphous SiO₂ on amorphous InGaZnO₄ (model 2), by its depth at interface 2, amorphous InGaZnO₄ over amorphous SiO₂", "what_changes": "its depth, and with it the local bonds and strain, which differ from site to site", "about": "These values are gathered from the members' own records, and the series may have further members that aren't given here. A pair of members is compared in the methods that have both. The methods disagree on it if two put it in opposite orders, each by more than any stated margin, and it's otherwise too close to tell if one is within that margin. Signs are counted likewise. A percentage is null where the mean size is within the margin. Agreement between methods doesn't show that they're right.", "quantities": [{"quantity": "the reverse barrier, in eV", "methods_and_checks": ["Plane-wave PAW DFT, with waves that fade out about a cutoff of 510 eV and end at 561, the one k-point (¼, ¼, ¼) and 0.01 eV of Gaussian smearing. A learned potential proposed each route, and r²SCAN and HSE06 each relaxed its ends and its elastic band, unless a member's note says otherwise. The other hybrids are single points on HSE06's path, and the other functionals on r²SCAN's. Each member has its own lowest route, so the partner atoms can differ, as well as what the series changes. A route has a start and an end. Each is this route's own local minimum, with the reactants or the products side by side, and their lowest form can lie well under it. A site alone was relaxed once from the clean stack's structure, with no search for lower forms. Against 10 measured activation energies of H₂'s reaction with dangling bonds and of the H's loss, with zero-point terms, HSE06 was 0.35 eV off on average (16% of their size). That missed our marks, but beat predicting no change between like cases. The others' mean misses were: HISS 0.36 eV (17%), r²SCAN 0.39 eV (18%). At the Si and Ge of a channel, its barriers counted from H₂ in the gas were on average 0.33 eV too low (21%), and its energies to free an H atom 0.48 eV too high (18%). Some of the measured barriers count from H₂ dissolved in the oxide, which could move that first error by 0.1 eV (6%) either way. Those are all in Si, SiGe, SiC or SiO₂, and no other material's, passivant's or step's energy was checked."], "members": [{"member": "at a depth of 1.3 Å (O227, which was bonded to two In and one Zn)", "note": "In HSE06 and r²SCAN the program warned that an end may lie above its minimum, which would make the barrier from it too low. In HSE06 the path passes a well of at least 0.78 eV, so it is more than one step, and only one of its tops was climbed. In HSE06 the path dips at least 0.77 eV under its start on that side of the top, so the barrier from that dip is higher. In r²SCAN the path passes a well of at least 0.40 eV, so it is more than one step, and only one of its tops was climbed. In r²SCAN the path dips at least 0.38 eV under its start on that side of the top, so the barrier from that dip is higher. The two paths differ in whether Ga14–H247 changes, so some of the functionals' spread may come from that.", "HSE06": 1.41, "HISS": 1.56, "r²SCAN": 1.37, "r²SCAN+rVV10": 1.37, "RPBE": 1.21}, {"member": "at a depth of 2.1 Å (O68, which was bonded to two In, one Ga and one Zn)", "note": "In HSE06 and r²SCAN the start's H₂ is stretched, so it is bound to the site and not free. The two paths differ in whether In37–O139 changes, so some of the functionals' spread may come from that.", "HSE06": 1.25, "HISS": 1.59, "r²SCAN": 1.1, "r²SCAN+rVV10": 1.07, "RPBE": 0.71}, {"member": "at a depth of 3.4 Å (O70, which was bonded to one Ga, one In and one Zn)", "note": "The two paths differ in whether In37–O139 and Ga8–O238 change, so some of the functionals' spread may come from that.", "HSE06": 0.81, "HISS": 0.92, "r²SCAN": 0.84, "r²SCAN+rVV10": 0.86, "RPBE": 0.69}, {"member": "at a depth of 6.4 Å (O65, which was bonded to two Ga, one In and one Zn)", "note": "The two functionals' paths differ, so only the values on HSE06's, whose climbed top is the lower, are given here. In HSE06 the program warned that an end may lie above its minimum, which would make the barrier from it too low. In HSE06 the path passes a well of at least 0.57 eV, so it is more than one step, and only one of its tops was climbed. In HSE06 the path dips at least 0.46 eV under its start on that side of the top, so the barrier from that dip is higher. The two paths differ in whether Zn59–O131, Zn60–O105 and In37–O66 change, so some of the functionals' spread may come from that. HSE06's band came to another top than r²SCAN's, with an atom over 0.7 Å away. So their barriers differ by the route as well as by the functional, and the top's vibrations aren't those of HSE06's.", "HSE06": 1.07, "HISS": 1.17}], "agreement": {"margin": 0.05, "all methods": {"on_each_member's_sign": {"agree": 4, "disagree": 0}, "on_each_pair's_order": {"agree": 4, "disagree": 0, "too_close_to_tell": 2}}, "HISS against HSE06": {"on_each_member's_sign": {"agree": 4, "disagree": 0}, "on_each_pair's_order": {"agree": 5, "disagree": 0, "too_close_to_tell": 1}, "mean_difference": 0.175, "mean_absolute_difference_as_percent_of_the_mean_size": 15.4, "mean_absolute_difference_in_changes_between_members_as_percent_of_their_mean_size": 38.4}, "r²SCAN against HSE06": {"on_each_member's_sign": {"agree": 3, "disagree": 0}, "on_each_pair's_order": {"agree": 3, "disagree": 0}, "mean_difference": -0.0533, "mean_absolute_difference_as_percent_of_the_mean_size": 6.3, "mean_absolute_difference_in_changes_between_members_as_percent_of_their_mean_size": 30.0}, "r²SCAN+rVV10 against HSE06": {"on_each_member's_sign": {"agree": 3, "disagree": 0}, "on_each_pair's_order": {"agree": 3, "disagree": 0}, "mean_difference": -0.0567, "mean_absolute_difference_as_percent_of_the_mean_size": 7.8, "mean_absolute_difference_in_changes_between_members_as_percent_of_their_mean_size": 38.3}, "RPBE against HSE06": {"on_each_member's_sign": {"agree": 3, "disagree": 0}, "on_each_pair's_order": {"agree": 2, "disagree": 0, "too_close_to_tell": 1}, "mean_difference": -0.287, "mean_absolute_difference_as_percent_of_the_mean_size": 24.8, "mean_absolute_difference_in_changes_between_members_as_percent_of_their_mean_size": 70.0}}}, {"quantity": "the top's height over the separated reactants, with the site neutral, any molecule in the gas and any carrier at the band edge of amorphous InGaZnO₄, in eV", "methods_and_checks": ["Plane-wave PAW DFT, with waves that fade out about a cutoff of 510 eV and end at 561, the one k-point (¼, ¼, ¼) and 0.01 eV of Gaussian smearing. A learned potential proposed each route, and r²SCAN and HSE06 each relaxed its ends and its elastic band, unless a member's note says otherwise. The other hybrids are single points on HSE06's path, and the other functionals on r²SCAN's. Each member has its own lowest route, so the partner atoms can differ, as well as what the series changes. A route has a start and an end. Each is this route's own local minimum, with the reactants or the products side by side, and their lowest form can lie well under it. A site alone was relaxed once from the clean stack's structure, with no search for lower forms. Against 10 measured activation energies of H₂'s reaction with dangling bonds and of the H's loss, with zero-point terms, HSE06 was 0.35 eV off on average (16% of their size). That missed our marks, but beat predicting no change between like cases. The others' mean misses were: HISS 0.36 eV (17%), r²SCAN 0.39 eV (18%). At the Si and Ge of a channel, its barriers counted from H₂ in the gas were on average 0.33 eV too low (21%), and its energies to free an H atom 0.48 eV too high (18%). Some of the measured barriers count from H₂ dissolved in the oxide, which could move that first error by 0.1 eV (6%) either way. Those are all in Si, SiGe, SiC or SiO₂, and no other material's, passivant's or step's energy was checked."], "members": [{"member": "at a depth of 1.3 Å (O227, which was bonded to two In and one Zn)", "note": "In HSE06 and r²SCAN the program warned that an end may lie above its minimum, which would make the barrier from it too low. In HSE06 the path passes a well of at least 0.78 eV, so it is more than one step, and only one of its tops was climbed. In HSE06 the path dips at least 0.77 eV under its start on that side of the top, so the barrier from that dip is higher. In r²SCAN the path passes a well of at least 0.40 eV, so it is more than one step, and only one of its tops was climbed. In r²SCAN the path dips at least 0.38 eV under its start on that side of the top, so the barrier from that dip is higher. The two paths differ in whether Ga14–H247 changes, so some of the functionals' spread may come from that.", "HSE06": 1.77, "HISS": 1.77, "r²SCAN": 1.63, "r²SCAN+rVV10": 1.53, "RPBE": 2.13}, {"member": "at a depth of 2.1 Å (O68, which was bonded to two In, one Ga and one Zn)", "note": "In HSE06 and r²SCAN the start's H₂ is stretched, so it is bound to the site and not free. The two paths differ in whether In37–O139 changes, so some of the functionals' spread may come from that.", "HSE06": 1.31, "HISS": 1.33, "r²SCAN": 1.13, "r²SCAN+rVV10": 1.03, "RPBE": 1.59}, {"member": "at a depth of 3.4 Å (O70, which was bonded to one Ga, one In and one Zn)", "note": "The two paths differ in whether In37–O139 and Ga8–O238 change, so some of the functionals' spread may come from that.", "HSE06": 1.21, "HISS": 1.12, "r²SCAN": 1.12, "r²SCAN+rVV10": 1.04, "RPBE": 1.87}, {"member": "at a depth of 6.4 Å (O65, which was bonded to two Ga, one In and one Zn)", "note": "The two functionals' paths differ, so only the values on HSE06's, whose climbed top is the lower, are given here. In HSE06 the program warned that an end may lie above its minimum, which would make the barrier from it too low. In HSE06 the path passes a well of at least 0.57 eV, so it is more than one step, and only one of its tops was climbed. In HSE06 the path dips at least 0.46 eV under its start on that side of the top, so the barrier from that dip is higher. The two paths differ in whether Zn59–O131, Zn60–O105 and In37–O66 change, so some of the functionals' spread may come from that. HSE06's band came to another top than r²SCAN's, with an atom over 0.7 Å away. So their barriers differ by the route as well as by the functional, and the top's vibrations aren't those of HSE06's.", "HSE06": 1.58, "HISS": 1.44}], "agreement": {"margin": 0.05, "all methods": {"on_each_member's_sign": {"agree": 4, "disagree": 0}, "on_each_pair's_order": {"agree": 5, "disagree": 1}}, "HISS against HSE06": {"on_each_member's_sign": {"agree": 4, "disagree": 0}, "on_each_pair's_order": {"agree": 6, "disagree": 0}, "mean_difference": -0.0525, "mean_absolute_difference_as_percent_of_the_mean_size": 4.3, "mean_absolute_difference_in_changes_between_members_as_percent_of_their_mean_size": 29.2}, "r²SCAN against HSE06": {"on_each_member's_sign": {"agree": 3, "disagree": 0}, "on_each_pair's_order": {"agree": 2, "disagree": 0, "too_close_to_tell": 1}, "mean_difference": -0.137, "mean_absolute_difference_as_percent_of_the_mean_size": 9.6, "mean_absolute_difference_in_changes_between_members_as_percent_of_their_mean_size": 16.1}, "r²SCAN+rVV10 against HSE06": {"on_each_member's_sign": {"agree": 3, "disagree": 0}, "on_each_pair's_order": {"agree": 2, "disagree": 0, "too_close_to_tell": 1}, "mean_difference": -0.23, "mean_absolute_difference_as_percent_of_the_mean_size": 16.1, "mean_absolute_difference_in_changes_between_members_as_percent_of_their_mean_size": 19.6}, "RPBE against HSE06": {"on_each_member's_sign": {"agree": 3, "disagree": 0}, "on_each_pair's_order": {"agree": 2, "disagree": 1}, "mean_difference": 0.433, "mean_absolute_difference_as_percent_of_the_mean_size": 30.3, "mean_absolute_difference_in_changes_between_members_as_percent_of_their_mean_size": 67.9}}}]}